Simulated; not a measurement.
{"formula": "Rb3ErF6", "space_group": "Fm-3m", "property": "effective masses", "method": {"name": "r²SCAN without spin–orbit coupling or phonons, as the bare bands' conductivity masses, averaged over each edge's carriers at 300 K", "program": "Our DFT code and BoltzTraP2 26.3.1", "known_error": "We have no test with 4f electrons in the core, and in our tests against HSE06 with spin–orbit coupling, r²SCAN's mean masses were 8% off for the electrons of 12 semiconductors and 13% off for the holes of nine, which were mostly too light."}, "notes": ["The distance to the next band is the least at one k-point, among the states within 0.1 eV of the edge.", "Real 4f levels, which are left out, can lie within the gap, and then take the place of a band edge.", "The remaining notes are on the crystal's structure and ground state.", "Er is calculated as trivalent, with its 4f electrons held in the core, so their moment and levels are left out. Its PAW file is pslibrary's, regenerated with an added f projector that was set by agreement with VASP.", "The gap in r²SCAN is usually too narrow, but the 4f levels that are left out, above all Pr's and Tb's, can really lie inside a wide gap, and make the real one narrower still."], "structure": {"cell": {"a": 9.51}, "sites": [["Rb", "4a", 0, 0, 0], ["Rb", "8c", 0.25, 0.25, 0.25], ["Er", "4b", 0.5, 0.5, 0.5], ["F", "24e", 0.2759, 0, 0]], "relaxed_in": "r²SCAN", "starting_structure": "a calculated one from the Materials Project"}, "values": {"electron_mass_mₑ": 0.54, "electron_density_of_states_mass_mₑ": 0.53, "effective_density_of_conduction_states_at_300_K_per_cm3": 9.8e+18, "conduction_bottom_at": "Γ", "distance_to_the_next_conduction_band_eV": 2.55, "hole_mass_mₑ": 2.0, "hole_density_of_states_mass_mₑ": 32, "effective_density_of_valence_states_at_300_K_per_cm3": 4.5e+21, "valence_top_at": "X", "distance_to_the_next_valence_band_eV": 0.0}, "ground_state": {"method": "r²SCAN", "program": "our DFT code", "energy_above_hull_meV_per_atom": 57, "magnetic_order_without_4f_moments": "none"}, "notes_on_the_results": {"notes": ["The valence band comes within 0.02 eV of its top at Γ too.", "Three bands meet at the valence top, to within 5 meV.", "The remaining notes are on the crystal's structure and ground state.", "Another structure of this formula, one from Alexandria in space group P2_1/c, lies 52 meV per atom below the crystal."]}, "run_times": {"this_property": ["Our DFT code, r²SCAN single point with band energies, 3 runs (10 atoms, 4×4×4 k-mesh): from 6 s (bands at 1 k-point) to 19 s (bands at 96 k-points) on 4 vCPUs (Intel Xeon), summing to 32 s.", "Our DFT code, r²SCAN single point with band energies, 4 runs (10 atoms, 4×4×4 k-mesh): from 5 s (bands at 264 k-points) to 17 s (bands at 320 k-points) on 16 vCPUs, summing to 39 s.", "BoltzTraP2, band interpolation and Boltzmann transport (10 atoms, 10 bands, 578 irreducible k-points): 12 s on 4 vCPUs (AMD EPYC).", "Together these used 13 vCPU-minutes."]}}